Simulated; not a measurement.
{"formula": "Ca2InSbO6", "space_group": "P2_1/c", "property": "band gap", "method": {"name": "HSE06, without phonons or spin–orbit coupling, but for the values that name the coupling", "program": "dft"}, "notes": ["The change that spin–orbit coupling makes to the gap is from HSE06 made self-consistent with it.", "Coordinates of k are in the reciprocal axes of the conventional cell."], "values": {"band_gap_eV": 4.1, "gap_type": "indirect", "valence_top_at": "zone-boundary point k = (0.5, 0.5, −0.5)", "conduction_bottom_at": "Γ", "least_direct_gap_eV": 4.19, "least_direct_gap_at": "Γ", "band_gap_with_spin_orbit_eV": 4.1, "least_direct_gap_with_spin_orbit_eV": 4.19}, "measured": ["Measured: band gap 4.5 eV (powder, diffuse reflectance)."], "structure": {"cell": {"a": 5.521, "b": 5.712, "c": 9.638, "beta": 124.82}, "sites": [["Ca", "4e", 0.2336, 0.0548, 0.7485], ["In", "2a", 0, 0, 0], ["Sb", "2d", 0.5, 0, 0.5], ["O", "4e", 0.1559, 0.1899, 0.4479], ["O", "4e", 0.2557, 0.7121, 0.4407], ["O", "4e", 0.3677, 0.0422, 0.2613]], "relaxed_in": "r²SCAN", "starting_structure": "a calculated one from the Open Quantum Materials Database"}, "ground_state": {"method": "r²SCAN", "program": "dft", "energy_above_hull_meV_per_atom": 0, "band_gap_eV": 3.16, "band_gap_with_spin_orbit_eV": 3.16, "magnetic_order": "none"}, "notes_on_the_results": {"on_the_method": {"known_error": "In our tests on crystals other than halides to which it gave 4 to 6 eV, HSE06 missed 14 measured band gaps by 0.4 eV on average, nearly always too narrow, and 28 edges of absorption by as much, either way."}}, "run_times": {"this_property": ["HSE06 single point with band energies, 2 runs (20 atoms): 20 s (18 k-points, bands at 1 k-point) and 29 s (24 k-points, bands at 5 k-points) on 16 vCPUs (AMD EPYC).", "HSE06+SOC single point with band energies (20 atoms, 18 k-points, bands at 1 k-point): 2.0 min on 16 vCPUs (AMD EPYC).", "Together these used 46 vCPU-minutes."]}}